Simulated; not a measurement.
{"formula": "Ca2MnNb2O8", "space_group": "C2/c", "property": "band gap", "method": {"name": "HSE06, without phonons or spin–orbit coupling", "program": "dft", "known_error": "In our tests on 44 magnetic insulators of 3d metals, HSE06 missed the measured gap, mostly an edge of absorption, by 0.7 eV on average, and was usually too wide."}, "notes": ["Whether the gap is direct is judged in the zone of the magnetic cell, which is twice as large as the crystal's primitive cell and folds its bands.", "Excitations within a partly filled d shell can absorb light far below this gap.", "The remaining notes are on the crystal's structure and ground state.", "r²SCAN+U can choose the wrong magnetic order, or give one to a crystal that really has none."], "structure": {"cell": {"a": 19.029, "b": 6.287, "c": 5.468, "beta": 91.53}, "sites": [["Ca", "8f", 0.2093, 0.1846, 0.2439], ["Mn", "4e", 0, 0.146, 0.25], ["Nb", "8f", 0.1132, 0.3475, 0.7571], ["O", "8f", 0.0581, 0.1506, 0.5905], ["O", "8f", 0.0721, 0.3757, 0.0889], ["O", "8f", 0.1842, 0.4406, 0.51], ["O", "8f", 0.1843, 0.1481, 0.8453]], "relaxed_in": "r²SCAN+U (U = 1.7 eV on Mn)", "starting_structure": "a calculated one from the Materials Project"}, "values": {"band_gap_eV": 3.84, "gap_type": "indirect, but nearly direct", "least_direct_gap_eV": 3.86, "sizes_of_the_largest_moments_within_atomic_spheres_μB": {"Mn": 4.24}}, "ground_state": {"method": "r²SCAN+U", "program": "dft", "energy_above_hull_meV_per_atom": 70, "band_gap_eV": 2.89, "magnetic_order": "antiferromagnetic"}, "run_times": {"this_property": ["HSE06 single point with band energies (52 atoms, 12 k-points, bands at 7 k-points, spin-polarised): 1.8 min on 32 vCPUs (AMD EPYC)."]}}